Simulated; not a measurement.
{"material": "amorphous SiO₂/largely crystalline HfO₂ with an oxide layer of 50% Bi and 50% Sn, at 3.6×10¹⁴ cations/cm²", "family": "thinner and thicker dipole layers between amorphous silica and largely crystalline hafnia", "design": {"dopant": "Bi", "codopant": "Sn", "share": 50, "cations": 4}, "added_cations_1e14_per_cm2": {"Bi": 1.81, "Sn": 1.81}, "method": "Learned potentials made this structure. NEP89 quenched the two films, and PET-MAD relaxed them, and then, with every mass set to 25 u, melted the middle of the stack at 5000 K, held it at 3200 K for 4.5 ps, cooled it to 1400 K in 9 ps and then to 100 K, and relaxed it. r²SCAN at 500 eV (PAW, Γ point, dipole correction) then relaxed it for up to 12 steps, towards 0.12 eV/Å. Atoms tagged 0 stayed where the potentials put them, and those tagged 2 moved as one body. The undoped stacks' and crystalline oxides' values were calculated beforehand in the DFT code, with the same PAW files. A threshold shift is the vacuum step of a blank, which is the same stack with a layer of HfO₂, less this stack's. The blank's layer has as many cations as this one. What HSE06 adds to the blank is taken from a blank with eight. No cell was tested for whether bonds still join the silica to the hafnia.", "check_against_measurements": "At this dose the method failed its check. With La, Al and Y, mean shifts from the blank were 0.165 V off, where predicting no shift gives 0.166, though the three came out in the measured order. From the stack with no layer, which wasn't the check's zero, they were 0.05 V off. The measured values were interpolated or scaled from other doses, and the other elements and quantities are unchecked at this one. No measured shift was compared for Bi. No measured shift was compared for Sn.", "limits": "There is no silicon channel, gate metal or fixed charge, and the layer was put at the interface by hand. The potentials have no explicit long-range electrostatics. PET-MAD's energies favour large dipoles more than r²SCAN's do, so it probably exaggerates differences between layers. The slab's free faces can set its gap. The melt's height is fixed by an assumed volume for each oxide, which the added thickness mostly repeats.", "note": "This is one small glass. Its step scatters from glass to glass by 0.6 to 1.2 V, depending on the layer, so only the mean of many is a prediction. A state's shares are as the DFT code divides it among the atoms, and another division would give other shares.", "zero_of_the_shifts": "The blank only adds HfO₂ to HfO₂, which should shift nothing, yet its vacuum step lies 0.21 ± 0.05 V from that of the stack with no layer, for an unknown cause. So the zero of these shifts is unsure by about that much, and those from the blank were mostly more negative than the measured ones. This layer's mean shift is negative from the blank and positive from the stack with no layer, so the calculation doesn't show which way it moves a threshold.", "threshold_shift_of_all_cells_V": {"mean": -0.192, "standard_error": 0.061, "cells": 123, "mean_from_the_stack_with_no_layer": 0.01}, "r2SCAN": {"vacuum_step_hafnia_less_silica_eV": -1.673, "slab_gap_eV": 3.067, "highest_filled_state_shares": {"Si": 0.03, "O": 0.95, "Hf": 0.0, "Bi": 0.01, "Sn": 0.01}, "lowest_empty_state_shares": {"Si": 0.03, "O": 0.52, "Hf": 0.03, "Bi": 0.21, "Sn": 0.21}, "threshold_shift_V": 1.007, "largest_force_left_eV_per_angstrom": 0.063, "dopants": {"Bi": {"effective_coordination_number": 3.87, "oxygen_bond_angstrom": 2.223, "share_of_its_oxygens_on_Si": 0.5, "share_of_its_oxygens_on_Hf": 0.62}, "Sn": {"effective_coordination_number": 4.33, "oxygen_bond_angstrom": 1.981, "share_of_its_oxygens_on_Si": 0.89, "share_of_its_oxygens_on_Hf": 0.11}}, "Si_O_Si_bridges": 42, "oxygens_on_one_Si": 12, "O_O_bonds": 0}, "structure_from_the_learned_potentials": {"cell_angstrom": [10.5, 10.5, 28.0], "elements": "Si O Si O O O O O O Si O O Si O O O Si O O O Si O O O Si O O O O O Si O Si Si Si Si Si Si O O O O O Si Si O O O Si O O Si O Si Si O O Si O Si O O O O Si O O O O O Si O O O O Hf O O O O Hf O O Hf O Hf Hf O O O O O Hf O Hf O Hf O Hf Hf Hf O Hf O Hf O Hf O Hf O O Hf O O Hf O Hf O O O O O O Hf Hf Hf Hf O O O O Hf O O O O O O O O O Hf O O Bi O O O O Sn O Bi Sn O O", "tags": "11010110011110111000000011111010111100011100100100101001100110111001000112222112122212121111211211121212221122211211221112111221122222221111221211111111111", "positions_angstrom": [[8.382, 6.323, 14.177], [0.372, 3.021, 12.127], [9.562, 9.841, 6.496], [0.159, 8.504, 12.003], [8.583, 8.67, 5.888], [0.547, 2.454, 15.319], [2.235, 1.153, 11.82], [3.155, 3.699, 8.051], [9.185, 4.072, 5.791], [4.252, 6.561, 10.825], [3.754, 10.372, 10.153], [10.073, 0.416, 11.002], [7.988, 7.763, 9.611], [2.905, 9.26, 7.784], [3.904, 7.874, 9.897], [6.125, 3.731, 9.889], [2.973, 9.137, 9.409], [1.441, 1.63, 7.487], [7.373, 2.01, 5.971], [2.531, 6.176, 7.501], [7.741, 3.559, 6.422], [5.068, 5.57, 7.781], [2.299, 7.861, 5.561], [6.284, 1.317, 8.242], [3.569, 0.23, 11.721], [1.52, 2.869, 9.838], [9.428, 8.517, 9.705], [5.748, 5.947, 11.004], [8.428, 2.166, 13.184], [8.574, 0.166, 7.513], [7.188, 8.217, 12.455], [7.752, 3.458, 8.078], [4.206, 8.205, 13.341], [6.931, 2.531, 9.13], [7.044, 5.001, 10.541], [7.647, 3.349, 14.027], [7.122, 0.737, 6.986], [2.515, 6.272, 5.884], [0.587, 4.054, 7.507], [3.811, 6.915, 12.374], [8.175, 4.168, 11.365], [3.439, 5.441, 9.947], [2.121, 0.061, 5.583], [1.067, 1.28, 5.918], [9.953, 8.551, 13.439], [4.037, 5.784, 5.407], [10.129, 0.573, 5.584], [1.441, 9.197, 9.923], [3.575, 5.255, 8.335], [0.416, 9.106, 7.008], [7.94, 6.134, 9.741], [7.108, 8.424, 6.587], [8.508, 4.709, 14.277], [5.492, 5.781, 6.22], [1.964, 9.177, 6.458], [7.129, 8.414, 10.851], [5.772, 8.59, 13.109], [1.657, 3.068, 8.223], [7.347, 8.009, 8.147], [1.783, 2.657, 11.433], [0.164, 9.559, 14.469], [6.373, 9.893, 6.428], [3.379, 9.472, 12.719], [2.912, 3.583, 12.247], [10.48, 9.39, 10.635], [0.985, 2.749, 5.209], [1.237, 5.369, 5.335], [7.86, 1.666, 10.104], [6.233, 7.219, 5.954], [6.572, 4.59, 5.894], [0.334, 4.105, 5.906], [7.6, 6.676, 12.791], [2.184, 4.002, 16.903], [2.296, 8.135, 20.971], [0.533, 3.201, 22.786], [4.045, 7.021, 21.257], [5.791, 5.614, 20.772], [3.955, 4.193, 18.804], [9.436, 1.231, 17.101], [7.55, 0.394, 22.722], [5.768, 0.216, 18.698], [4.041, 3.205, 22.784], [0.54, 0.392, 22.728], [4.039, 1.77, 21.259], [4.243, 9.49, 18.263], [0.545, 7.018, 21.264], [9.289, 5.219, 18.715], [7.537, 3.204, 22.782], [7.434, 4.282, 18.906], [7.589, 7.033, 15.376], [9.27, 3.749, 17.282], [7.581, 1.482, 19.066], [9.288, 4.354, 22.359], [3.648, 2.941, 14.977], [5.706, 5.489, 18.611], [2.284, 0.358, 20.774], [9.237, 10.474, 18.631], [2.192, 6.649, 17.027], [7.402, 2.845, 17.426], [2.287, 4.353, 22.359], [2.321, 0.054, 18.605], [5.789, 2.886, 20.964], [0.533, 7.977, 17.523], [4.038, 5.645, 22.725], [0.535, 1.768, 21.257], [4.052, 8.453, 22.786], [7.746, 7.712, 17.233], [0.617, 6.754, 19.155], [5.79, 4.355, 22.353], [7.545, 8.454, 22.784], [5.796, 8.138, 20.962], [3.803, 7.902, 16.95], [0.516, 1.436, 19.124], [9.288, 5.614, 20.778], [2.281, 5.386, 18.654], [7.564, 2.556, 15.431], [9.298, 9.606, 22.355], [9.299, 8.136, 20.97], [5.728, 4.052, 17.081], [0.614, 4.187, 18.929], [2.132, 9.174, 17.057], [0.55, 8.45, 22.791], [5.699, 7.06, 17.25], [4.03, 2.763, 17.361], [0.522, 2.672, 17.512], [7.541, 1.77, 21.253], [5.798, 9.603, 22.354], [7.584, 6.744, 19.058], [2.326, 1.495, 17.249], [5.793, 0.361, 20.772], [7.536, 5.646, 22.731], [7.545, 7.021, 21.258], [4.042, 0.394, 22.727], [2.286, 2.882, 20.974], [9.294, 0.36, 20.767], [2.282, 5.61, 20.776], [7.322, 9.476, 18.371], [0.514, 9.439, 18.952], [3.927, 6.741, 19.06], [3.946, 7.983, 14.929], [0.539, 5.643, 22.736], [2.297, 9.603, 22.359], [5.689, 1.49, 17.166], [9.287, 2.888, 20.965], [1.791, 4.032, 14.76], [4.824, 1.142, 12.253], [6.178, 3.726, 13.431], [4.025, 1.481, 19.134], [9.871, 7.025, 14.061], [9.176, 2.301, 11.346], [9.463, 6.536, 17.222], [9.541, 0.872, 14.896], [4.51, 2.809, 13.181], [9.349, 9.051, 17.062], [8.384, 9.093, 13.185]]}, "structure_after_r2SCAN": {"cell_angstrom": [10.5, 10.5, 28.0], "elements": "Si O Si O O O O O O Si O O Si O O O Si O O O Si O O O Si O O O O O Si O Si Si Si Si Si Si O O O O O Si Si O O O Si O O Si O Si Si O O Si O Si O O O O Si O O O O O Si O O O O Hf O O O O Hf O O Hf O Hf Hf O O O O O Hf O Hf O Hf O Hf Hf Hf O Hf O Hf O Hf O Hf O O Hf O O Hf O Hf O O O O O O Hf Hf Hf Hf O O O O Hf O O O O O O O O O Hf O O Bi O O O O Sn O Bi Sn O O", "tags": "11010110011110111000000011111010111100011100100100101001100110111001000112222112122212121111211211121212221122211211221112111221122222221111221211111111111", "positions_angstrom": [[8.122, 6.229, 14.102], [0.309, 2.991, 12.136], [9.562, 9.841, 6.496], [0.067, 8.412, 12.056], [8.583, 8.67, 5.888], [-0.097, 2.137, 15.147], [2.166, 1.163, 11.798], [3.155, 3.699, 8.051], [9.185, 4.072, 5.791], [4.168, 6.54, 10.803], [3.706, 10.375, 10.157], [9.994, 0.354, 11.096], [7.941, 7.746, 9.613], [2.905, 9.26, 7.784], [3.852, 7.869, 9.893], [6.09, 3.72, 9.872], [2.926, 9.136, 9.415], [1.441, 1.63, 7.487], [7.373, 2.01, 5.971], [2.531, 6.176, 7.501], [7.741, 3.559, 6.422], [5.068, 5.57, 7.781], [2.299, 7.861, 5.561], [6.284, 1.317, 8.242], [3.489, 0.216, 11.726], [1.415, 2.876, 9.818], [9.384, 8.481, 9.757], [5.667, 5.942, 10.972], [8.213, 2.146, 13.096], [8.574, 0.166, 7.513], [7.018, 8.135, 12.372], [7.752, 3.458, 8.078], [4.019, 8.131, 13.285], [6.915, 2.539, 9.114], [6.978, 4.995, 10.547], [7.355, 3.31, 13.892], [7.122, 0.737, 6.986], [2.515, 6.272, 5.884], [0.587, 4.054, 7.507], [3.651, 6.847, 12.325], [8.115, 4.153, 11.37], [3.371, 5.424, 9.929], [2.121, 0.061, 5.583], [1.067, 1.28, 5.918], [9.769, 8.461, 13.444], [4.037, 5.784, 5.407], [10.129, 0.573, 5.584], [1.398, 9.183, 9.97], [3.575, 5.255, 8.335], [0.416, 9.106, 7.008], [7.882, 6.122, 9.75], [7.108, 8.424, 6.587], [8.275, 4.616, 14.237], [5.492, 5.781, 6.22], [1.964, 9.177, 6.458], [7.006, 8.414, 10.787], [5.606, 8.471, 13.06], [1.657, 3.068, 8.223], [7.347, 8.009, 8.147], [1.721, 2.66, 11.389], [-0.144, 9.525, 14.489], [6.373, 9.893, 6.428], [3.242, 9.429, 12.671], [2.825, 3.619, 12.143], [10.432, 9.341, 10.694], [0.985, 2.749, 5.209], [1.237, 5.369, 5.335], [7.856, 1.655, 10.064], [6.233, 7.219, 5.954], [6.572, 4.59, 5.894], [0.334, 4.105, 5.906], [7.529, 6.605, 12.633], [1.545, 3.642, 16.712], [1.674, 7.734, 20.751], [-0.089, 2.8, 22.566], [3.423, 6.62, 21.038], [5.168, 5.213, 20.552], [3.336, 3.83, 18.581], [8.752, 0.929, 16.918], [6.927, -0.007, 22.503], [5.16, -0.111, 18.476], [3.419, 2.804, 22.565], [-0.083, -0.009, 22.509], [3.417, 1.369, 21.04], [3.656, 9.127, 18.079], [-0.077, 6.617, 21.045], [8.682, 4.874, 18.499], [6.915, 2.803, 22.562], [6.82, 3.914, 18.692], [7.106, 6.902, 15.135], [8.667, 3.422, 17.087], [6.951, 1.116, 18.865], [8.665, 3.953, 22.14], [3.158, 2.722, 14.85], [5.094, 5.102, 18.394], [1.661, -0.044, 20.555], [8.629, 10.119, 18.417], [1.615, 6.29, 16.776], [6.802, 2.504, 17.215], [1.665, 3.952, 22.14], [1.71, -0.307, 18.38], [5.167, 2.484, 20.745], [-0.068, 7.629, 17.276], [3.415, 5.244, 22.506], [-0.087, 1.366, 21.038], [3.429, 8.052, 22.566], [7.128, 7.385, 17.058], [0.005, 6.387, 18.914], [5.168, 3.954, 22.134], [6.922, 8.053, 22.564], [5.173, 7.736, 20.743], [3.239, 7.559, 16.796], [-0.108, 1.049, 18.9], [8.666, 5.213, 20.559], [1.661, 5.025, 18.419], [7.0, 2.428, 15.197], [8.676, 9.205, 22.135], [8.676, 7.734, 20.751], [5.117, 3.701, 16.869], [0.0, 3.82, 18.739], [1.555, 8.804, 16.87], [-0.072, 8.049, 22.572], [5.13, 6.658, 17.035], [3.421, 2.413, 17.128], [-0.094, 2.329, 17.319], [6.918, 1.369, 21.034], [5.176, 9.202, 22.135], [6.983, 6.374, 18.862], [1.713, 1.138, 17.035], [5.17, -0.04, 20.552], [6.914, 5.245, 22.512], [6.923, 6.62, 21.039], [3.42, -0.007, 22.508], [1.664, 2.481, 20.754], [8.671, -0.041, 20.548], [1.659, 5.208, 20.556], [6.697, 9.126, 18.148], [-0.096, 9.068, 18.721], [3.312, 6.38, 18.829], [3.644, 7.875, 14.838], [-0.083, 5.242, 22.516], [1.674, 9.202, 22.14], [5.096, 1.142, 16.917], [8.665, 2.487, 20.746], [1.17, 3.689, 14.55], [4.715, 1.109, 12.342], [5.936, 3.795, 13.235], [3.42, 1.112, 18.908], [9.611, 6.967, 14.15], [9.115, 2.283, 11.342], [8.836, 6.197, 17.007], [8.865, 0.562, 14.733], [4.286, 2.795, 13.206], [8.745, 8.724, 16.853], [8.21, 9.005, 13.118]]}, "run_times": ["melt and quench of 2 cells with the learned potential PET-MAD, 64 runs (155 atoms): 1,879 to 5,284 s each on 4 vCPUs (AMD EPYC, Intel Xeon).", "r²SCAN relaxation, 128 runs (155 atoms): 81 to 1,087 s each on 16 vCPUs (AMD EPYC, Intel Xeon).", "HSE06 single point, 4 runs (155 atoms): 502 to 830 s each on 16 vCPUs (AMD EPYC, Intel Xeon)."]}